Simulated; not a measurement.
{"formula": "Zn2OSe", "space_group": "I-42d", "property": "relaxed structure and formation energy", "method": {"name": "r²SCAN", "program": "dft", "known_error": "On compounds other than oxides and halides in our tests, it missed measured formation enthalpies by 0.06 eV per atom and volumes by 1.6% on average. Its competing phases and elements may have used any of our builds. Put on one zero, their energies agreed within 0.13 meV per atom in nine of ten, but about one magnetic run in fifty ended in another state."}, "notes": ["A learned potential took the relaxation's first steps, and DFT finished it. No distortion of lower symmetry was looked for, except any that an order of spins or orbitals brings, so the crystal may be unstable against one.", "The hull is built from a list of measured and predicted phases of these elements, in the same method. Most of those were relaxed by a learned potential and then loosely by DFT, which in a few left the potential's cell as it was.", "The formation energy is relative to hcp Zn, O₂ molecules and trigonal Se.", "Our list of phases has no other structure of this formula, so none was compared.", "The gap of an oxide of Zn, Cd, In or tetravalent Sn in r²SCAN is often half the real one."], "structure": {"cell": {"a": 5.092, "c": 10.129}, "sites": [["Zn", "8d", 0.176, 0.25, 0.125], ["O", "4a", 0, 0, 0], ["Se", "4b", 0, 0, 0.5]], "relaxed_in": "r²SCAN", "before_relaxation": {"source": "a calculated one from the Alexandria database", "space_group": "I-42d", "cell": {"a": 5.179, "c": 10.246}, "sites": [["Zn", "8d", 0.1787, 0.25, 0.125], ["O", "4a", 0, 0, 0], ["Se", "4b", 0, 0, 0.5]]}}, "values": {"formation_energy_eV_per_atom": -1.141, "energy_above_hull_meV_per_atom": 102, "cohesive_energy_eV_per_atom": 3.22, "band_gap_eV": 1.15, "gap_is_direct": true, "least_direct_gap_eV": 1.15, "density_g_per_cm3": 5.71, "volume_Å3_per_atom": 16.41, "magnetic_order": "none", "dimensions_of_bonding": 3, "is_polar": false, "nearest_neighbours_Å": {"Zn–O": 2.01, "Zn–Se": 2.44}, "neighbours": {"Zn": "2 O at 2.01 Å (127° apart) and 2 Se at 2.44 Å [ZnO₂Se₂, with angles of 95, 107, 108 and 127°]", "O": "4 Zn at 2.01 Å", "Se": "4 Zn at 2.44 Å"}, "shortest_distances_of_other_pairs_Å": {"Zn–Zn": 3.11}, "lowest_mixture_of_other_formulas": [{"formula": "ZnO", "space_group": "P6_3mc", "share_of_atoms": 0.5, "formation_energy_eV_per_atom": -1.636, "structure_is_from": "the Materials Project"}, {"formula": "ZnSe", "space_group": "F-43m", "share_of_atoms": 0.5, "formation_energy_eV_per_atom": -0.851, "structure_is_from": "the Materials Project"}], "energy_above_that_mixture_meV_per_atom": 102}, "notes_on_the_results": {"notes": ["Through its 2 O and 2 Se, Zn shares corners with 12 Zn (Zn–O/Se–Zn 102 to 117°).", "No moments survive from a start with parallel spins.", "The band gap is direct, at Γ."]}, "run_times": {"relaxation_and_ground_state": ["The learned potential PET-MAD, first guess at the structure, which DFT may not use (8 atoms): 13 s on 4 vCPUs (Intel Xeon).", "r²SCAN single point, 2 runs (8 atoms): 8 s (75 k-points, spin-polarised) and 11 s (288 k-points) on 4 vCPUs (AMD EPYC).", "r²SCAN relaxation (8 atoms, 75 k-points, 4 steps): 8 s on 4 vCPUs (AMD EPYC).", "r²SCAN single point with band energies, 2 runs (8 atoms, 75 k-points): 6 s (bands at 3 k-points) and 10 s (bands at 55 k-points) on 4 vCPUs (AMD EPYC).", "Together these used 3.7 vCPU-minutes."]}}